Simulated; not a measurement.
{"formula": "Cu3ReCl2F6", "space_group": "C2/m", "property": "orbital make-up of the electronic states", "method": {"name": "r²SCAN+rVV10, with Löwdin's projections of the states", "program": "our DFT code", "known_error": "In our tests on 61 crystals, our DFT code and VASP agreed within 0.05 eV on a centre and 1 point on a share nine times in ten, but another choice of orbitals often changes a share by 10 to 60% of itself, and typically moves a centre by 0.1 eV, or by 0.3 for an early metal's d and 0.7 for a metal's p."}, "notes": ["Our DFT code projects the states on free atoms' orbitals, made orthogonal by Löwdin's method, and our own script averages over energy, so counts and shares are approximate.", "A shell's centre is the mean energy of the middle 80% of its filled states, over all its element's atoms, and its marks are the means around their 10% and 90% points. Its count includes its share of the bonds, so a formally empty shell has one too.", "What a shell has below the lowest energy that is counted, as in the 2s bands of N, O and F, is left out, so its count can be short.", "Energies are from the Fermi level, and states are counted down to −12 eV. A shell may have gaps between its marks, so its centre is a mean and needn't be a level. Weight in a distant band can pull a mark far out, and the centre too.", "Densities of states are of both spins, and are converged to about 5%, except beside narrow peaks and in dips. Those at the Fermi level are averaged over about 0.1 eV, so beside a steep edge they take in its tail.", "The rest of the states lies in shells that aren't named, such as most elements' outer s, or in no orbital, as between the atoms. Most metals' empty p shells aren't projected on, so their neighbours' counts and shares take in part of that weight.", "These states are calculated without spin–orbit coupling, which would split Re 5d.", "The remaining notes are on the crystal's structure and ground state.", "r²SCAN binds monovalent Cu in halides too weakly against divalent Cu and the metal, by 0.3 to 0.5 eV for each Cu atom in our tests against measurement. So it makes the real CuCl, CuBr and CuI unstable, and halides with less Cu too stable.", "Without a U, r²SCAN+rVV10 can turn an insulating oxide or halide with moments into a metal.", "The magnetic orders were compared without spin–orbit coupling, which is strong on Re, and can change which is lowest.", "r²SCAN+rVV10 can give a metal moments that are too large, or that the real one lacks, and can choose the wrong order."], "structure": {"cell": {"a": 13.493, "b": 5.791, "c": 4.534, "beta": 91.05}, "sites": [["Cu", "2a", 0, 0, 0], ["Cu", "4f", 0.25, 0.25, 0.5], ["Re", "2d", 0, 0.5, 0.5], ["Cl", "4i", 0.1944, 0, 0.1881], ["F", "4i", 0.3801, 0, 0.7227], ["F", "8j", 0.056, 0.2497, 0.7414]], "relaxed_in": "r²SCAN+rVV10", "starting_structure": "a calculated one from the Alexandria database"}, "values": {"filled_shells": {"Cu 3d": {"electrons_per_atom": 9.6, "centre_eV": -1.38, "lower_mark_eV": -3.2, "upper_mark_eV": -0.6}, "Re 5d": {"electrons_per_atom": 4.3, "centre_eV": -4.35, "lower_mark_eV": -8.3, "upper_mark_eV": -0.7}, "Cl 3p": {"electrons_per_atom": 5.5, "centre_eV": -4.29, "lower_mark_eV": -5.9, "upper_mark_eV": -1.8}, "F 2p": {"electrons_per_atom": 5.6, "centre_eV": -6.13, "lower_mark_eV": -8.0, "upper_mark_eV": -4.3}}, "states_at_the_fermi_level_per_eV_per_atom": 0.32, "mean_states_per_eV_per_atom_in_ranges_from_the_fermi_level": {"−1.5 to 0 eV": 1.24, "−0.3 to 0 eV": 0.36, "0 to 0.3 eV": 0.28, "0 to 1.5 eV": 0.057}, "shares_at_the_fermi_level_percent": {"Cu 3d": 69, "F 2p": 13, "Re 5d": 10, "Cl 3p": 5, "the rest": 4}, "states_at_the_fermi_level_per_eV_per_atom_of_its_element": {"Cu 3d": 0.89, "Re 5d": 0.38, "Cl 3p": 0.096, "F 2p": 0.085}}, "ground_state": {"method": "r²SCAN+rVV10", "program": "our DFT code", "energy_above_hull_meV_per_atom": 35, "magnetic_order": "ferrimagnetic"}, "notes_on_the_results": {"notes": ["Within 1.5 eV of the Fermi level the density of states, per eV and atom and averaged over about 0.1 eV, is highest (2.71) at −1.10 eV. It stays above half of that from −1.38 to −0.83 eV. Unaveraged, it is under 0.002, as in a gap or a very light band, from about +0.28 to +1.68 eV.", "The remaining notes are on the crystal's structure and ground state.", "The ground state's Fermi level lies about 0.3 eV below a gap of about 1.4 eV, with 1 hole between them for every 12 atoms."]}, "run_times": {"this_property": ["Our DFT code, r²SCAN+rVV10 single point with density of states (12 atoms, 392 k-points, 2,535-point k-mesh for the density of states, spin-polarised): 2.6 min on 16 vCPUs (Intel Xeon)."]}}